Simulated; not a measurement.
{"step": "Rh(Cp)* + H* → Rh* + CpH*", "abbreviations": {"CpH": "cyclopentadiene, C5H6", "Cp": "cyclopentadienyl, C5H5"}, "face": "Rh(211)", "about": "Part of a network of reactions for the thermal atomic layer deposition of Rh on itself. The slab was cut from the crystal at rev-vdW-DF2's lattice (a = 3.811 Å), and is 8.4 Å thick, with its lowest 50% of atoms held. It has (111) terraces three atoms wide, between (100) steps. In rev-vdW-DF2's tests of this slab with Cl, CO and an adatom, a finer k-mesh than the energies' moved an energy of adsorption by up to 0.02 eV (1.3%), a wider cell (where the site was the same) by 0.006 eV (0.4%), and more held layers by 0.03 eV (1.7%), where the percentages are of those energies' mean size. The clean slab has no moment in rev-vdW-DF2, but r²SCAN+rVV10 has a magnetic state that is 2 meV an atom lower, which isn't used.", "method": "Plane-wave PAW DFT in our DFT code. rev-vdW-DF2 made the structures and vibrations, from starts that learned potentials proposed, and r²SCAN+rVV10, optB88-vdW and RPBE are single points on those structures. optB88-vdW is close kin to rev-vdW-DF2, so their agreement shows little, and RPBE has no dispersion, so it binds large fragments too weakly. A star marks what is adsorbed. Each fragment is alone in its cell on a clean face, where a film that grows is crowded and rough. Energies are electronic, with no zero-point energy unless they say so. The slab is Rh72, with its lowest 36 atoms held, in a cell of 1.07 nm² by 25 Å, with a dipole correction. Its k-mesh is 2×2 shifted for structures and 3×3 for energies, which are extrapolated from a Gaussian smearing of 0.2 eV. Each energy had a search for lower electronic states. rev-vdW-DF2's also tested for a magnet, and the other methods have spin only where it found one. Wavenumbers are with the slab held still, so by the reduced mass the stretch of a bond to one of its atoms is too low, by up to about half where that atom is much the lighter. Reactants and products are each at their lowest found, and apart, from runs that aren't among those timed here. Atoms count as bonded within 1.22 times the sum of their covalent radii plus 0.1 Å, and hollows of different stacking aren't told apart.", "search": "The learned potential PET-MAD began 64 scans, and refined the lowest, which it also tried at 24 other places. Another learned potential climbed from 32 copies of the lowest tops. DFT tried 2 of the lowest paths, and a lower one may exist. Moves between sites and conformers are taken to be faster than the step. One calculator jumped between all these structures, which is the likely cause of any warning on its trajectory's energy.", "known_errors": ["Against 15 barriers of small molecules on Ru, Rh, Ir and NiAl, derived from measurements (three are those of functionals that match molecular beams, one of them RPBE), the mean absolute error was 0.41 eV (46% of the mean size) in rev-vdW-DF2, 0.50 (55%) in r²SCAN+rVV10, 0.35 (39%) in optB88-vdW and 0.16 (18%) in RPBE. On average rev-vdW-DF2 put the 7 from the gas 0.56 eV (77%) too low, the 5 splittings on the surface 0.29 eV (31%) too low and the 3 recombinations 0.28 eV (22%) too high. In rev-vdW-DF2, 29 differences between them of over 0.2 eV (0.87 on average) were 58% off, and 86% had the right sign. So rev-vdW-DF2 missed our pass mark (0.2 eV and 25%, with differences under 50% off and 85% right in sign). RPBE met it. Trends between faces are barely tested. No measured case had a halogen, a precursor or a large ligand, or was on Mo or a silicide.", "In all 26 whole reactions that were checked against tabulated enthalpies (of metal halides, carbonyls and RuO₄), all four methods put the way from the gaseous precursor to the film too far uphill, by a mean 1.6 to 1.9 eV a molecule (47% to 57% of the mean size). Their spread doesn't show this error, and how it's shared among the steps is unknown.", "A random 162 steps were searched again on PET-MAD alone, about three times as hard and from another seed. In rev-vdW-DF2 its top was over 0.1 eV lower (about 14% of a typical barrier) in 24, and that much higher in 11. Only 10 of the lower ones were converged saddles that lead to the products, and those were at most 0.5 eV lower.", "As a test of the program alone, VASP made r²SCAN+rVV10 single points on the same structures for 1099 steps of smaller fragments without spin. Its barriers differed from our DFT code's by a mean 0.004 eV (0.6% of their mean size), and by at most 0.03."], "outcome": "On the lowest proposed path DFT couldn't converge this step's saddle, so the barrier is only an estimate, which may be too high or too low. The top is no stationary point: DFT relaxed it with its reacting coordinates held where PET-MAD's path was highest, and with springs on any other bond within the adsorbate that was about to part. ", "reaction_energy_eV": {"rev-vdW-DF2": 0.42, "r²SCAN+rVV10": 0.52, "optB88-vdW": 0.34, "RPBE": 0.3, "range": "0.22 eV, 56% of their mean size (0.18 eV without RPBE)", "signs": "agree"}, "in_rev-vdW-DF2": {"apart": {"Rh(Cp)*": "Rh to 5 Rh; C to 1 Rh (×4)", "H*": "H to 2 Rh", "Rh*": "Rh to 5 Rh", "CpH*": "C to 1 Rh (×4)"}, "at_the_top": {"bonds_to_the_slab_Å": {"Rh1–Rh(s)": [2.56, 2.62, 2.63, 2.7, 2.74], "C2–Rh(s)": [2.17], "C8–Rh(s)": [2.16], "C10–Rh(s)": [2.2]}, "own_bonds_Å": {"Rh1–C4": 2.18, "C2–C4": 1.5, "Rh1–C6": 2.13, "C4–C6": 1.46, "C6–C8": 1.47, "C2–C10": 1.43, "C8–C10": 1.47, "Rh1–H12": 1.61}, "bader_charge_e": -0.01, "bader_charges_e": {"Rh1": 0.11, "C2": -0.08, "C4": -0.06, "C6": -0.1, "C8": -0.09, "C10": -0.08}, "work_function_eV": {"clean": 5.15, "with_it": 4.28}, "d_band_centre_of_the_bonded_atoms_when_clean_eV": -1.76, "largest_move_of_a_slab_atom_Å": 0.15, "wavenumbers_cm-1": "763i 94 100 115 144 148 197 330 375 408 467 580 629 722 740 763 778 834 876 913 929 962 1012 1030 1067 1219 1250 1265 1328 1352 1930 3030 3046 3080 3082 3096", "structure_Å": "Rh1 0.00 0.00 0.78; C2 -2.52 -0.52 2.29; H3 -3.43 -0.02 2.63; C4 -1.16 0.00 2.63; H5 -1.04 0.77 3.40; C6 -0.26 -1.15 2.55; H7 0.70 -1.21 3.07; C8 -1.01 -2.35 2.16; H9 -0.75 -3.34 2.54; C10 -2.42 -1.93 2.06; H11 -3.25 -2.63 2.14; H12 -0.81 1.13 1.60; Rh(s) -1.08 0.89 -1.43; Rh(s) 1.03 -0.85 -1.41; Rh(s) 1.35 1.72 -0.67; Rh(s) -2.52 -0.85 0.15; Rh(s) -0.39 -2.58 0.11"}}, "notes_on_the_results": {"doubts": ["Rh(Cp)* has a ring that lies on the slab, and holds its Rh by only one carbon, so it's well on the way to splitting."]}, "run_times": ["a search for a fragment's poses with the learned potential PET-MAD (83 atoms): 584 s on 16 vCPUs (AMD EPYC).", "a search for a step's saddles with the learned potential PET-MAD (84 atoms): 4,597 s on 16 vCPUs (AMD EPYC).", "rev-vdW-DF2 search for a saddle and its ends in our DFT code, with the learned potential PET-MAD choosing the steps, 2 runs (84 atoms): 649 to 762 s each on 16 vCPUs (AMD EPYC).", "rev-vdW-DF2 relaxation of a slab in our DFT code (72 atoms): 34 s on 16 vCPUs (AMD EPYC).", "rev-vdW-DF2 single point on a slab in our DFT code, with a search for lower electronic states, 3 runs (72 to 84 atoms): 25 to 434 s each on 16 vCPUs (AMD EPYC).", "r²SCAN+rVV10 single point on a slab in our DFT code, with a search for lower electronic states, 2 runs (72 to 84 atoms): 122 to 638 s each on 16 vCPUs (AMD EPYC, Intel Xeon).", "optB88-vdW single point on a slab in our DFT code, with a search for lower electronic states, 2 runs (72 to 84 atoms): 38 to 162 s each on 16 vCPUs (AMD EPYC, Intel Xeon).", "RPBE single point on a slab in our DFT code, with a search for lower electronic states, 2 runs (72 to 84 atoms): 29 to 160 s each on 16 vCPUs (AMD EPYC, Intel Xeon).", "searches for saddles and their ends with a learned potential, and not DFT (84 atoms): 32 s on one shared H100.", "rev-vdW-DF2 force constants of an adsorbate by finite differences in our DFT code, 2 runs (84 atoms): 1,777 to 2,218 s each on 16 vCPUs (Intel Xeon)."]}